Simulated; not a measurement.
{"formula": "La5Cu5O13", "space_group": "P4/m", "property": "phonon spectrum", "method": {"name": "harmonic phonons by finite displacements in r²SCAN", "program": "Our DFT code for the forces and phonopy 4.13 for the interpolation, with our own scripts for the force constants and sums", "known_error": "In our tests of r²SCAN, 11 of 136 crystals with a measured structure had an imaginary mode, and in 7 crystals whose lowest mode was at 20i to 73i cm⁻¹, VASP's lay within 9 cm⁻¹ of it."}, "notes": ["The force constants are from frozen waves at 6 distinct wavevectors, on a superlattice that is at least 7 Å across.", "The electrons are smeared by 0.15 eV, which weakens any anomaly that comes from the Fermi surface.", "The zone's boundary is listed only where a wave doubles the cell.", "The k-points can move a metal's low modes far: in our tests a denser mesh raised one by half in one metal, and made a large imaginary one real in another.", "The spectrum is that of this magnetic state, and weak moments that the real metal lacks could hide an instability.", "The dispersion's lines are in the reciprocal axes of the conventional cell, and run from Γ up to the wave that doubles the primitive cell. A point with * is interpolated, which is least sure for the lowest branches, and can make a real mode imaginary. On a superlattice under 10 Å across, a low mode with * can be off by half or more, as one was in our test of HfVGe.", "A negative frequency is an imaginary one.", "The remaining notes are on the crystal's structure and ground state.", "Without a U, r²SCAN can turn an insulating oxide or halide with moments into a metal.", "r²SCAN can give a metal moments that are too large, or that the real one lacks, and can choose the wrong order."], "caution": "Some of these results are doubtful; see the notes after them.", "values": {"has_imaginary_modes": true, "most_imaginary_frequency_cm-1": -85, "most_imaginary_at": "R", "highest_frequency_cm-1": 606, "optical_frequencies_at_gamma_cm-1": [-43, 61, 61, 65, 80, 87, 91, 91, 99, 111, 111, 134, 134, 142, 149, 152, 155, 155, 157, 158, 159, 177, 180, 181, 181, 191, 198, 198, 229, 229, 234, 260, 280, 280, 288, 291, 291, 302, 310, 310, 314, 320, 327, 329, 329, 340, 344, 350, 350, 371, 401, 413, 413, 450, 454, 507, 507, 565, 571, 589, 589, 594, 594, 595, 595, 606], "frequencies_at_zone_boundary_cm-1": {"R": [-85, -71, -29, 56, 64, 74, 90, 98, 101, 118, 121, 123, 133, 135, 136, 140, 140, 141, 145, 151, 151, 163, 173, 184, 198, 201, 204, 211, 212, 215, 222, 240, 243, 248, 257, 266, 267, 273, 276, 284, 288, 295, 299, 302, 312, 313, 315, 329, 356, 363, 378, 404, 406, 409, 421, 421, 439, 451, 458, 460, 473, 474, 477, 543, 558, 563, 580, 589, 595], "A": [-83, -83, -41, 59, 59, 66, 92, 101, 113, 113, 129, 132, 132, 132, 136, 139, 142, 142, 144, 147, 163, 163, 164, 174, 175, 197, 197, 225, 226, 226, 250, 250, 251, 252, 257, 265, 266, 266, 267, 267, 267, 298, 308, 308, 311, 311, 312, 323, 354, 364, 378, 378, 380, 414, 430, 430, 445, 450, 454, 454, 466, 487, 529, 529, 541, 572, 582, 582, 596], "Z": [-70, -70, -66, 69, 69, 89, 94, 97, 97, 104, 115, 124, 135, 135, 137, 138, 143, 143, 145, 149, 149, 157, 171, 190, 201, 201, 206, 206, 219, 226, 234, 234, 240, 242, 242, 244, 267, 281, 291, 291, 296, 296, 296, 303, 303, 305, 318, 325, 361, 361, 374, 408, 414, 414, 415, 431, 431, 444, 447, 466, 466, 467, 516, 528, 528, 584, 584, 584, 594], "M": [-42, 59, 59, 65, 70, 72, 72, 76, 76, 80, 85, 98, 130, 130, 136, 138, 138, 140, 140, 142, 155, 155, 157, 160, 174, 174, 196, 197, 207, 207, 207, 225, 229, 231, 231, 267, 276, 276, 286, 286, 314, 319, 319, 320, 320, 331, 331, 340, 340, 347, 350, 351, 361, 410, 413, 413, 428, 491, 515, 515, 551, 583, 583, 583, 591, 596, 596, 596, 606], "X": [-42, 52, 55, 56, 62, 62, 76, 87, 87, 94, 94, 95, 102, 111, 131, 132, 132, 145, 150, 152, 155, 157, 161, 163, 169, 179, 188, 191, 194, 205, 211, 222, 225, 233, 251, 267, 274, 282, 294, 298, 301, 310, 318, 322, 327, 328, 328, 335, 338, 348, 353, 365, 367, 393, 414, 415, 432, 470, 484, 541, 561, 572, 582, 590, 593, 593, 596, 596, 606]}, "dispersion_cm-1": {"(ζ, 0, 0)": {"ζ = 0": [-43, 0, 0, 0, 61, 61, 65, 80, 87, 91, 91, 99, 111, 111, 134, 134, 142, 149, 152, 155, 155, 157, 158, 159, 177, 180, 181, 181, 191, 198, 198, 229, 229, 234, 260, 280, 280, 288, 291, 291, 302, 310, 310, 314, 320, 327, 329, 329, 340, 344, 350, 350, 371, 401, 413, 413, 450, 454, 507, 507, 565, 571, 589, 589, 594, 594, 595, 595, 606], "ζ = 1/4*": [-42, 30, 31, 53, 60, 67, 71, 76, 87, 89, 93, 96, 108, 121, 129, 132, 139, 147, 152, 152, 155, 156, 157, 161, 173, 178, 185, 187, 192, 200, 203, 225, 227, 235, 256, 271, 279, 286, 289, 292, 306, 307, 314, 320, 322, 328, 329, 335, 337, 347, 349, 352, 372, 402, 411, 417, 440, 457, 497, 522, 567, 572, 585, 590, 593, 594, 595, 596, 606], "ζ = 1/2": [-42, 52, 55, 56, 62, 62, 76, 87, 87, 94, 94, 95, 102, 111, 131, 132, 132, 145, 150, 152, 155, 157, 161, 163, 169, 179, 188, 191, 194, 205, 211, 222, 225, 233, 251, 267, 274, 282, 294, 298, 301, 310, 318, 322, 327, 328, 328, 335, 338, 348, 353, 365, 367, 393, 414, 415, 432, 470, 484, 541, 561, 572, 582, 590, 593, 593, 596, 596, 606]}, "(ζ, ζ, 0)": {"ζ = 0": [-43, 0, 0, 0, 61, 61, 65, 80, 87, 91, 91, 99, 111, 111, 134, 134, 142, 149, 152, 155, 155, 157, 158, 159, 177, 180, 181, 181, 191, 198, 198, 229, 229, 234, 260, 280, 280, 288, 291, 291, 302, 310, 310, 314, 320, 327, 329, 329, 340, 344, 350, 350, 371, 401, 413, 413, 450, 454, 507, 507, 565, 571, 589, 589, 594, 594, 595, 595, 606], "ζ = 1/4*": [-42, 36, 43, 61, 66, 72, 75, 76, 83, 86, 92, 94, 102, 126, 130, 134, 144, 145, 150, 153, 155, 155, 157, 160, 171, 177, 184, 194, 196, 199, 212, 220, 228, 232, 253, 273, 280, 283, 286, 288, 306, 312, 317, 320, 325, 328, 333, 335, 338, 349, 351, 351, 364, 399, 410, 423, 434, 465, 508, 516, 566, 574, 583, 588, 592, 595, 595, 596, 606], "ζ = 1/2": [-42, 59, 59, 65, 70, 72, 72, 76, 76, 80, 85, 98, 130, 130, 136, 138, 138, 140, 140, 142, 155, 155, 157, 160, 174, 174, 196, 197, 207, 207, 207, 225, 229, 231, 231, 267, 276, 276, 286, 286, 314, 319, 319, 320, 320, 331, 331, 340, 340, 347, 350, 351, 361, 410, 413, 413, 428, 491, 515, 515, 551, 583, 583, 583, 591, 596, 596, 596, 606]}, "(0, 0, ζ)": {"ζ = 0": [-43, 0, 0, 0, 61, 61, 65, 80, 87, 91, 91, 99, 111, 111, 134, 134, 142, 149, 152, 155, 155, 157, 158, 159, 177, 180, 181, 181, 191, 198, 198, 229, 229, 234, 260, 280, 280, 288, 291, 291, 302, 310, 310, 314, 320, 327, 329, 329, 340, 344, 350, 350, 371, 401, 413, 413, 450, 454, 507, 507, 565, 571, 589, 589, 594, 594, 595, 595, 606], "ζ = 1/4*": [18, 18, 48, 58, 70, 70, 85, 85, 87, 100, 118, 126, 126, 126, 136, 136, 137, 138, 150, 161, 163, 163, 169, 174, 187, 187, 198, 207, 207, 208, 219, 219, 226, 236, 244, 251, 251, 256, 268, 286, 286, 304, 304, 304, 324, 324, 331, 355, 356, 356, 356, 392, 394, 406, 436, 436, 438, 438, 489, 489, 514, 527, 549, 549, 549, 587, 589, 589, 597], "ζ = 1/2": [-70, -70, -66, 69, 69, 89, 94, 97, 97, 104, 115, 124, 135, 135, 137, 138, 143, 143, 145, 149, 149, 157, 171, 190, 201, 201, 206, 206, 219, 226, 234, 234, 240, 242, 242, 244, 267, 281, 291, 291, 296, 296, 296, 303, 303, 305, 318, 325, 361, 361, 374, 408, 414, 414, 415, 431, 431, 444, 447, 466, 466, 467, 516, 528, 528, 584, 584, 584, 594]}}, "density_of_states": {"bin_width_cm-1": 40, "percent_of_modes": [1, 7, 8, 13, 10, 9, 8, 9, 8, 4, 5, 4, 3, 3, 8, 1], "percent_imaginary": 1.8}, "mean_frequency_cm-1": null, "zero_point_energy_meV_per_atom": null, "vibrational_entropy_J_per_K_mol_atoms": null, "isochoric_heat_capacity_J_per_K_mol_atoms": null}, "structure": {"cell": {"a": 8.507, "c": 3.868}, "sites": [["La", "1a", 0, 0, 0], ["La", "4j", 0.2219, 0.3661, 0], ["Cu", "1d", 0.5, 0.5, 0.5], ["Cu", "4k", 0.0793, 0.6692, 0.5], ["O", "1c", 0.5, 0.5, 0], ["O", "4j", 0.0778, 0.6733, 0], ["O", "4k", 0.1055, 0.2085, 0.5], ["O", "4k", 0.2674, 0.5493, 0.5]], "relaxed_in": "r²SCAN", "starting_structure": "a calculated one from the Materials Project"}, "ground_state": {"method": "r²SCAN", "program": "our DFT code", "energy_above_hull_meV_per_atom": 18, "magnetic_order": "antiferromagnetic"}, "notes_on_the_results": {"notes": ["The imaginary modes weren't calculated again with more k-points, although too few can make one where the bands are steep.", "There are imaginary modes at 6 of the 6 wavevectors that were calculated. The lowest calculated mode is 85i cm⁻¹ at R. It has 86% of its kinetic energy on O and 13% on La. O moves furthest. So in r²SCAN the crystal would distort at 0 K, but that functional can invent such a mode in a magnetic metal. In our test it gave a stable ferromagnet (hcp Co) a mode of about 250i cm⁻¹ in two codes, where PBEsol has a real one at 266 cm⁻¹.", "The sums over the modes don't count as values, since they need every mode to be real. With every imaginary mode, which is 1.8% of all, taken as a real one of the same size, the sums over the zone give a mean frequency of 274 cm⁻¹, a zero-point energy of 51.0 meV per atom, and at 298 K an entropy of 25.3 and a heat capacity of 21.0 J/(K·mol of atoms).", "It's calculated as a metal, without LO–TO splitting, so if the real crystal has a gap, the top of each band of modes may be too low.", "The forces are those of its calculated antiferromagnetic order at 0 K.", "The remaining notes are on the crystal's structure and ground state.", "The crystal's relaxation began in space group P2/m with 23 atoms in the primitive cell, and ended within 0.03 Å of the higher symmetry of space group P4/m."]}, "run_times": {"this_property": ["Our DFT code, r²SCAN single point, 102 runs (spin-polarised): from 37 s (46 atoms, 96 k-points) to 5.6 min (92 atoms, 48 k-points) on 16 vCPUs, summing to 5.7 h.", "phonopy, phonon spectrum and thermal properties from given force constants (23 atoms): 2 s on 4 vCPUs (AMD EPYC).", "phonopy, phonon density of states from given force constants (23 atoms): 1 s on 4 vCPUs (AMD EPYC).", "phonopy, phonon dispersion from given force constants (23 atoms): 2 s on 4 vCPUs (AMD EPYC).", "Together these used 92 vCPU-hours."]}}